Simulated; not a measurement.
{"formula": "Ba3GeS5", "space_group": "Pnma", "property": "relaxed structure and ground state", "method": {"name": "BLYP", "program": "dft", "in_general": "The crystal is relaxed with density functional theory in a plane-wave PAW code, using BLYP, a GGA functional, with spin. DFT starts from a learned potential's guess (PET-MAD or PET-OMat) where that lies near the starting structure, and from the starting structure too where the guess goes far. A few collinear magnetic orders are tried wherever a moment survives, and the relaxation keeps the starting symmetry unless such an order lowers it. All this is at 0 K, for perfectly ordered crystals, without zero-point energy, spin–orbit coupling, a Hubbard U or long-range dispersion forces."}, "values": {"volume_Å3_per_atom": 30.42, "density_g_per_cm3": 3.91, "formation_energy_eV_per_atom": -1.664, "band_gap_eV": 1.94, "least_direct_gap_eV": 2.01, "magnetic_order": "none"}, "structure": {"cell": {"a": 12.511, "b": 9.712, "c": 9.012}, "sites": [["Ba", "4c", 0.0144, 0.25, 0.1189], ["Ba", "8d", 0.1874, 0.0176, 0.5821], ["Ge", "4c", 0.4049, 0.25, 0.8029], ["S", "4c", 0.2267, 0.25, 0.851], ["S", "4c", 0.2673, 0.25, 0.3164], ["S", "4c", 0.5026, 0.25, 0.0113], ["S", "8d", 0.0551, 0.5625, 0.1708]], "relaxed_in": "BLYP", "starting_structure": "a measured one from the Crystallography Open Database", "before_relaxation": {"space_group": "Pnma", "cell": {"a": 12.053, "b": 9.55, "c": 8.598}, "sites": [["Ba", "4c", 0.0215, 0.25, 0.1114], ["Ba", "8d", 0.1808, 0.0182, 0.5771], ["Ge", "4c", 0.4008, 0.25, 0.805], ["S", "4c", 0.2196, 0.25, 0.851], ["S", "4c", 0.2664, 0.25, 0.3186], ["S", "4c", 0.4972, 0.25, 0.0214], ["S", "8d", 0.0571, 0.5592, 0.1806]]}}, "measured": ["Measured at an unlisted temperature: a = 12.053 Å, b = 9.550 Å and c = 8.598 Å (Pan et al., Journal of Solid State Chemistry, 2014; COD 1562237). The relaxed volume is 10.6% larger. In the measured cell, the relaxed fractional coordinates put every atom within 0.11 Å of its measured place."], "notes_on_the_results": {"notes": ["Relaxed Ba₃GeS₅: space group Pnma, 36 atoms in the primitive cell, 30.42 Å³ per atom, 3.91 g/cm³", "Neighbours: Ba1 has 8 S at 3.11 to 3.63 Å [distorted BaS₈ triangular dodecahedron]. Ba2 has 8 S at 3.34 to 3.79 Å and 1 Ge at 3.80 Å [1 more S at 4.13 Å]. Ge has 4 S (2 at 2.23, 1 at 2.24 and 1 at 2.27 Å) [GeS₄ tetrahedron]. S1 and S3 have 1 Ge at 2.24 to 2.27 Å and 5 Ba at 3.34 to 3.59 Å. S2 has 6 Ba at 3.15 to 3.63 Å. S4 has 1 Ge at 2.23 Å and 4 Ba (3 at 3.11 to 3.35 and 1 at 3.79 Å).", "Formation energy: −1.664 eV per atom, from bcc Ba (space group Im-3m), Ge (space group Fd-3m) and orthorhombic S₈ (space group Fddd).", "Magnetism: no moments survive from a start with parallel spins.", "Band gap (BLYP): 1.94 eV, indirect, from Γ to the zone-boundary point k = (0, 0, 0.5). The least direct gap is 2.01 eV, at a point near k = (0, 0, 0.42). Here k is in the reciprocal axes of the conventional cell."]}, "run_times": {"this_calculation": ["The learned potential PET-MAD, first guess at the structure, which DFT may not use (36 atoms): 13 s on 4 vCPUs (AMD EPYC).", "BLYP single point (36 atoms, 12 k-points, spin-polarised): 38 s on 4 vCPUs (AMD EPYC).", "BLYP single point (36 atoms, 36 k-points): 9 s on 16 vCPUs (AMD EPYC).", "BLYP relaxation (36 atoms, 12 k-points, 7 steps): 17 s on 16 vCPUs (AMD EPYC).", "BLYP single point with band energies, 3 runs (36 atoms, 12 k-points): from 14 s (bands at 8 k-points) to 43 s (bands at 48 k-points) on 16 vCPUs, summing to 75 s.", "Together these used 30 vCPU-minutes."]}}